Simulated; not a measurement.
{"formula": "CrRhPdPt", "space_group": "P4mm", "property": "magnetic ground state among collinear orders", "method": {"name": "r²SCAN", "program": "dft", "known_error": "On metals of V to Ni other than oxides and halides in our tests, it told rightly whether a magnet has a net moment or is an antiferromagnet in 82 of 96, made strong magnets' net moments 14% too large on average, and gave moments to 13 of 22 that have no magnetic order. Its competing phases and elements may have used any of our builds. Put on one zero, their energies agreed within 0.13 meV per atom in nine of ten, but about one magnetic run in fifty ended in another state."}, "notes": ["The moments are spins alone, and a site's is that within a sphere whose radius is about 0.4 of its atom's shortest bond.", "The values with spin–orbit coupling rest on a further run, with no atom moved and the spins started along c. All the others leave it out.", "r²SCAN puts the magnetic metals Cr, Fe and Co too low in energy beside many of their compounds, so one that has been made can seem unstable, most of all where that element is among its competing phases.", "Plain r²SCAN's moments in the antiferromagnetic metals that we tested were about right where the measured ones are large, but 1 to 2 μB too high where those are about 2 μB or less. Plain r²SCAN also gives moments, small or large, to many metals that have no magnetic order."], "caution": "Some of these results are doubtful; see the notes after them.", "values": {"magnetic_order": "antiferromagnetic", "kind_of_order_is_decided_in_this_method": true, "net_moment_μB_per_formula_unit": 0.0, "site_moments_μB": {"Cr": [2.68, -2.68]}, "with_spin_orbit": {"sizes_of_spin_moments_μB": {"Cr": 2.67}}, "without_it_on_the_same_k_points": {"sizes_of_spin_moments_μB": {"Cr": 2.68}}, "list_of_orders": [{"order": "the ground state's order (spins opposed in all of the Cr–Cr pairs at 2.76 Å and all at 7.56 Å)", "energy_meV_per_magnetic_atom": -255}, {"order": "spins opposed in all of the Cr–Cr pairs at 2.76 Å and half at 7.56 Å", "energy_meV_per_magnetic_atom": -253}, {"order": "spins opposed in all of the Cr–Cr pairs at 2.76 Å and none at 7.56 Å", "energy_meV_per_magnetic_atom": -233}, {"order": "spins opposed in 3/4 of the Cr–Cr pairs at 2.76 Å and none at 7.56 Å", "energy_meV_per_magnetic_atom": -171}, {"order": "parallel spins", "energy_meV_per_magnetic_atom": 0}]}, "structure": {"cell": {"a": 2.713, "c": 7.738}, "sites": [["Cr", "1a", 0, 0, 0], ["Rh", "1b", 0.5, 0.5, 0.2292], ["Pd", "1a", 0, 0, 0.4894], ["Pt", "1b", 0.5, 0.5, 0.76]], "relaxed_in": "r²SCAN", "starting_structure": "a calculated one from the Alexandria database"}, "ground_state": {"method": "r²SCAN", "program": "dft", "energy_above_hull_meV_per_atom": 22}, "notes_on_the_results": {"notes": ["By their coarse meshes of k-points, the list's energies can be several meV off.", "Spins are opposed in all of the Cr–Cr pairs at 2.71 Å and in none at 3.84 Å. The spins form alternating (111) layers, 1.9 Å apart.", "This is the lowest state found from 12 collinear starts. The list's distances and energies, per Cr, are from rougher runs with fewer k-points, on the structure relaxed from parallel spins. With the two compared states relaxed and with the full k-points, this state lies 291 meV per Cr below parallel spins. The list leaves out further states, from −141 up."]}}